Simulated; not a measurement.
{"formula": "Cu2In2SeS3", "space_group": "C2", "property": "point defect", "of": {"defect": "N on Se's site"}, "method": {"name": "HSE06 supercell at one k-point, with the atoms held where r²SCAN left them after a search in PBEsol, and corrected for its size", "program": "VASP 6.6.1, with our DFT code for the band gap and the permittivities, and pydefect 0.10.1 for the correction", "known_error": "Only two deep acceptors' levels were checked, which were 0.06 and 0.13 eV deeper than measured."}, "notes": ["Only the nearest neighbours are listed, so longer bonds may be left out.", "The remaining notes are on the crystal's structure and ground state.", "r²SCAN puts Cu's and Ag's filled d levels too high, so such a compound's gap is typically 0.6 to 1.1 eV too narrow, and can close."], "caution": "Some of these results are doubtful; see the notes after them.", "structure": {"cell": {"a": 12.565, "b": 5.593, "c": 5.586, "beta": 116.28}, "sites": [["Cu", "4c", 0.1324, 0, 0.3984], ["In", "4c", 0.1263, 0.4805, 0.8717], ["Se", "2a", 0, 0.7727, 0], ["S", "2b", 0, 0.2086, 0.5], ["S", "4c", 0.25, 0.7368, 0.7243]], "relaxed_in": "r²SCAN", "starting_structure": "a calculated one from the Open Quantum Materials Database"}, "values": {"host_band_gap_eV": 1.09, "stable_charges": [0, -1], "transition_levels": [{"charges": "0/-1", "above_valence_band_eV": null, "below_conduction_band_eV": null}]}, "ground_state": {"method": "r²SCAN", "program": "our DFT code", "energy_above_hull_meV_per_atom": 3, "magnetic_order": "none"}, "notes_on_the_results": {"notes": ["Charges from +1 to −1 were calculated, in a supercell of 48 atoms whose images lie 10.5 Å apart. There, at one mean-value k-point, away from Γ, VASP relaxed six defect structures with PBEsol, and then, with r²SCAN, the best at each charge that the defect held. A relaxation stops, often at its first step in the second functional, once it is predicted to gain under 4 meV more in the first or 8 meV in the second, and that gain is counted. One that runs out of steps may have up to 50 meV left. The size correction (after Kumagai and Oba) uses a static permittivity of 11.1 to 11.9 by axis, from our DFT code's perturbation theory with r²SCAN. That functional gives this crystal a direct gap of only 0.29 eV, so the permittivity is a rough one, from a coarse k-mesh that avoids the points of high symmetry.", "VASP then ran HSE06 on two of the defect's structures and on the perfect cell, with the atoms held. Those are the states that were stable in r²SCAN or might become so, and the hybrid hasn't tested any other charge. The valence-band top is the perfect cell's highest level, moved by r²SCAN's step from its k-point to the true top, and the gap of 1.1 eV is HSE06's by our DFT code.", "A carrier that is widely spread in r²SCAN isn't shown to be localised in the hybrid. In so small a cell its exchange with itself and the size correction then make its level too deep, so that isn't settled. In our tests such acceptors came out 0.15 to 0.35 eV deeper than measured.", "As the Fermi level rises through the gap, the defect's charge goes from 0 to −1. (0/−1) isn't settled, and came out 0.22 eV above the valence-band top and 0.86 eV below the conduction-band bottom. No positive state was found to be stable in the gap.", "Counting from the valence-band top, the study from r²SCAN's energies, in the same gap, has (0/−1) shallow, about 0.047 eV from the valence-band top by a hydrogen-like model.", "At a charge of −1, it has 2 Cu at 1.98 Å and 2 In at 2.12 Å, where Se had 2 Cu at 2.46 Å and 2 In at 2.59 Å. At a charge of 0, with one unpaired electron and 77% of the atoms' spin on two Cu and one N, it has 2 Cu at 1.97 Å and 2 In at 2.15 Å, where Se had 2 Cu at 2.46 Å and 2 In at 2.59 Å."]}, "run_times": {"this_property": ["Our DFT code, r²SCAN single point (8 atoms, 48 k-points): 8 s on 4 vCPUs (AMD EPYC).", "Our DFT code, HSE06 single point (8 atoms, 100 k-points): 77 s on 16 vCPUs (AMD EPYC).", "Our DFT code, r²SCAN single point with band energies (8 atoms, 135 k-points, bands at 4 k-points): 17 s on 4 vCPUs (AMD EPYC).", "Our DFT code, r²SCAN DFPT permittivity and Born charges with their ground state (8 atoms, 48 k-points): 1.9 min on 16 vCPUs (AMD EPYC).", "Our DFT code, r²SCAN DFPT Γ-point phonons with their ground state (8 atoms, 48 k-points): 12 min on 16 vCPUs (AMD EPYC).", "pydefect, finite-size charge corrections, 6 runs: 1 to 2 s each on 4 vCPUs (AMD EPYC), summing to 11 s.", "Its runs, timed or not, include those on the perfect crystal, and the semilocal search for the defect's structures."]}}